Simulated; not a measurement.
{"material": "amorphous Si₇₃Al₂₂Ca₅ oxide", "nominal_atomic_percent": {"Al": 7.75, "Ca": 1.76, "O": 64.79, "Si": 25.7}, "how_its_cells_were_made": "The learned potential PET-MAD-S 1.6 cooled 6 melts of about 102 atoms (starting temperature 3800 to 4500 K) at 84 to 99 K/ps, with its pressure corrected to DFT's, to 45% of their starting temperature, and then to 300 K in a few ps. VASP, in r²SCAN+rVV10 without spin, then relaxed each glass's atoms and volume at 0 K. Springs kept the hot anions from pairing. So fast a quench leaves more disorder than a real glass has, and the composition may really crystallise or unmix.", "cell": "Number 5 of 6. One cell's values scatter about the glass's.", "atoms_in_the_cell": {"Al": 8, "Ca": 2, "O": 66, "Si": 26}, "structure": {"method": "A learned potential's quench, last relaxed in r²SCAN+rVV10 by our DFT code.", "cubic_cell_side_angstrom": 11.137, "positions_angstrom": {"Al": [[9.53, 9.9, 1.41], [7.17, 5.49, 6.43], [8.23, 8.25, 4.07], [6.38, 4.66, 0.74], [2.33, 1.54, 9.64], [2.46, 3.35, 7.09], [3.8, 0.26, 7.94], [8.78, 3.21, 7.68]], "Ca": [[5.61, 3.73, 9.0], [7.58, 0.25, 9.14]], "O": [[2.94, 7.26, 7.57], [2.08, 9.88, 1.67], [5.49, 0.32, 7.6], [7.07, 4.32, 2.29], [4.98, 3.86, 0.11], [0.62, 6.08, 9.4], [5.92, 10.53, 10.96], [7.65, 6.89, 2.89], [10.63, 8.56, 6.85], [6.63, 0.48, 2.62], [9.45, 7.34, 4.86], [8.15, 9.53, 7.46], [4.87, 4.3, 4.26], [5.79, 8.59, 7.72], [10.56, 5.96, 6.96], [5.87, 0.04, 5.0], [0.57, 3.86, 2.02], [10.61, 5.86, 0.63], [5.34, 2.42, 6.03], [3.2, 6.22, 5.13], [6.43, 8.11, 10.26], [5.19, 6.84, 3.56], [8.62, 1.15, 4.26], [7.65, 1.18, 6.71], [4.29, 10.34, 2.99], [7.48, 4.44, 10.49], [9.67, 3.48, 0.42], [9.18, 0.46, 1.73], [7.75, 6.91, 7.22], [5.09, 6.32, 8.77], [9.74, 4.4, 8.88], [4.42, 1.43, 0.91], [10.1, 10.32, 8.76], [3.19, 3.64, 2.03], [2.65, 2.8, 10.71], [8.61, 2.34, 9.25], [0.85, 7.12, 5.11], [5.97, 1.68, 9.87], [8.27, 9.46, 0.27], [10.72, 8.81, 2.1], [7.62, 5.1, 4.82], [3.9, 8.57, 9.52], [1.32, 9.09, 9.05], [1.93, 5.88, 2.97], [0.92, 0.63, 9.53], [5.79, 6.26, 1.0], [11.08, 9.98, 0.02], [4.52, 1.79, 3.64], [2.91, 1.84, 7.96], [3.07, 9.96, 7.39], [1.96, 10.88, 4.27], [6.15, 8.68, 1.75], [7.32, 4.11, 7.45], [2.85, 3.07, 5.43], [8.47, 9.74, 3.17], [7.0, 8.53, 5.27], [0.98, 3.96, 7.76], [3.66, 4.56, 7.65], [9.9, 11.02, 6.2], [5.33, 6.01, 6.24], [2.69, 8.33, 3.59], [1.28, 7.76, 0.26], [9.5, 4.91, 2.83], [9.7, 2.57, 6.37], [3.71, 0.33, 9.78], [2.03, 5.33, 0.41]], "Si": [[4.08, 6.09, 7.48], [2.75, 8.73, 8.35], [0.36, 10.29, 9.6], [8.2, 0.24, 2.98], [8.86, 3.67, 10.18], [2.67, 9.97, 3.26], [0.85, 6.28, 10.99], [7.16, 8.35, 6.85], [9.75, 9.82, 7.25], [1.96, 4.68, 1.91], [10.33, 4.5, 1.5], [9.07, 1.21, 5.79], [0.0, 5.13, 8.23], [10.63, 7.22, 5.92], [6.7, 9.19, 0.31], [4.68, 5.82, 4.68], [7.97, 5.2, 3.27], [2.11, 6.97, 4.15], [5.33, 7.91, 9.13], [6.09, 7.15, 2.25], [4.3, 2.87, 4.81], [3.79, 2.94, 0.7], [0.84, 9.05, 1.13], [5.26, 0.35, 3.51], [6.07, 0.99, 6.27], [5.02, 0.72, 10.72]]}}, "density": {"method": "The volume that VASP's r²SCAN+rVV10 gave after the learned potential's quench.", "known_error": "It was 4% from the measured density (root mean square) in 45 oxide glasses and dense films.", "g_per_cm3": 2.5}, "thermal_conductivity": {"method": "Calculated by the harmonic theory of Allen and Feldman, in r²SCAN+rVV10 without spin, by our plane-wave PAW DFT code. That relaxed the cell's atoms again at its volume, to 0.003 eV/Å, and found its force constants by perturbation theory, at 500 eV and Γ. They were interpolated to 4×4×4 wavevectors, with the long-ranged forces of the Born charges. A mode's diffusivity sums its couplings to the others by the heat flux, and we gave that sum's delta function a Gaussian's standard deviation of 1.5 meV, which is four spacings of the lower half of the modes. The modes have Bose–Einstein statistics, and the structure is frozen at every temperature. Anharmonicity, the long free paths of sound waves, any electrons' heat and a film's interfaces are left out.", "known_error": "It usually reads low, and it failed its check on films. For about 55 bulk oxide glasses at room temperature, it gave a median 0.8 of the measured value, and 0.65 to 1.1 for eight in ten. About a quarter of those were measured as diffusivities, which we multiplied by our own heat capacities. For 19 oxide and nitride films the median was 0.8 too, but that range was 0.5 to 1.6, and it predicted the changes between one laboratory's films no better than assuming none. In–Zn and In–Ga–Zn oxides read 0.45 to 0.75, and no oxide of Hf or Zr could be checked. Other temperatures are nearly unchecked, and the cold values can be much lower still, as Si₃N₄'s was at 100 K.", "at_300_k_w_per_m_k": 0.888, "along_x_y_and_z_at_300_k_w_per_m_k": [0.865, 0.861, 0.938], "by_temperature_w_per_m_k": {"100 K": 0.434, "150 K": 0.608, "200 K": 0.73, "250 K": 0.82, "300 K": 0.888, "400 K": 0.983, "500 K": 1.04, "600 K": 1.08}}, "dielectric_response": {"method": "Perturbation theory in r²SCAN+rVV10 by our DFT code, on a shifted 2×2×2 mesh, with the ions' part from the harmonic modes at Γ. One soft mode can dominate that part in a cell.", "known_error": "These weren't themselves checked against measurements. In 356 oxide cells both constants were a median 2% above those of a method in VASP, whose static constant erred by about 25% against measured oxides. That one was 1.6 to 1.8 times too high for five of nine films with much La or Zr, and only 0.4 to 0.6 of the four highest measured constants, those of Nb₂O₅, SrTa₂O₆, LaLuO₃ and a bismuth borate.", "electronic_dielectric_constant": 2.35, "static_dielectric_constant": 5.29, "mean_born_charges_e": {"Al": 2.63, "Ca": 2.37, "O": -1.64, "Si": 3.18}}, "run_times": ["r²SCAN+rVV10 relaxation, perturbation theory with a field and Allen–Feldman sums in our DFT code (102 atoms): 411 s on 16 vCPUs (AMD EPYC)."]}